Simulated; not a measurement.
{"formula": "Ni2Ir", "space_group": "Cm", "property": "Mössbauer parameters", "of": {"nucleus": "193Ir"}, "method": {"name": "r²SCAN", "program": "dft", "known_error": "These runs use the DFT code's usual PAW data, as the ground state did."}, "notes": ["The hyperfine field rests on the calculated magnetic order, leaves out its orbital and dipolar parts, which can be as large, and isn't given as a value. It has hardly been tested at this nucleus, and may be several times off.", "Spin–orbit coupling is left out, which can move the gradients at and beside Ir. In our tests it moved some heavy elements' by next to nothing, and Bi's in Bi₂Se₃ by over half.", "The gradients are those of the magnetic state, whose order, uneven filling of the orbitals or slight distortion can give a site a gradient or an asymmetry that the structure's symmetry forbids.", "The remaining notes are on the crystal's structure and ground state.", "r²SCAN can give a metal moments that are too large, or that the real one lacks, and can choose the wrong order."], "values": {"sites": {"Ir1": {"isomer_shift_mm_per_s": 0.82, "quadrupole_splitting_mm_per_s": 1.03, "Vzz_1e21_V_per_m2": 6.43, "asymmetry": 0.47, "Vzz_axis": "at 40° to its shortest bond (to Ni)", "contact_hyperfine_field_T": null}, "Ir2": {"isomer_shift_mm_per_s": 0.82, "quadrupole_splitting_mm_per_s": -1.49, "Vzz_1e21_V_per_m2": -9.15, "asymmetry": 0.57, "Vzz_axis": "along b (towards a neighbouring Ir)", "contact_hyperfine_field_T": null}}, "mean_isomer_shift_mm_per_s": 0.82}, "structure": {"cell": {"a": 9.392, "b": 2.632, "c": 6.056, "beta": 104.7}, "sites": [["Ni", "2a", 0, 0, 0], ["Ni", "2a", 0.0542, 0, 0.6141], ["Ni", "2a", 0.3353, 0, 0.6705], ["Ni", "2a", 0.6674, 0, 0.3463], ["Ir", "2a", 0.3896, 0, 0.2846], ["Ir", "2a", 0.7194, 0, 0.9409]], "relaxed_in": "r²SCAN", "starting_structure": "a calculated one from the Alexandria database"}, "ground_state": {"method": "r²SCAN", "program": "dft", "energy_above_hull_meV_per_atom": 61, "magnetic_order": "ferromagnetic"}, "notes_on_the_results": {"notes": ["The parameters are for atoms at rest. Velocities are for the γ ray of 73 keV. The splitting has the sign of eQVzz, for the ground level's tabulated quadrupole moment Q of +751 mb (Stone, IAEA, INDC(NDS)-0833, 2021). A site's number counts its element's sites in the structure's order.", "At Ir1 the calculation gives a contact hyperfine field of −27.7 T, counted as positive along the crystal's net spin moment.", "At Ir2 the calculation gives a contact hyperfine field of −26.9 T, counted as positive along the crystal's net spin moment.", "By Löwdin's projections in the DFT code, Ir1's d orbitals hold 8.00 electrons, and dxy + dx²−y² − (dxz + dyz)/2 − dz² is −0.13, with z along the axis of Vzz; Ir2's d orbitals hold 8.00 electrons, and dxy + dx²−y² − (dxz + dyz)/2 − dz² is +0.09, with z along the axis of Vzz. These counts move charge from anions to cations, so they compare only between sites with like neighbours, and to about 0.03 electron. A positive imbalance makes Vzz more positive, but uneven p orbitals, which aren't counted, often outweigh it.", "The isomer shift is against Ir metal, from the density at the nucleus by a straight line that is fitted to the measured shifts of 7 sites. So few sites make the known error itself unsure, and five of them are complex ions, which we calculated in salts of our own choice.", "The remaining notes are on the crystal's structure and ground state.", "Another structure of this formula, one from Alexandria in space group Cmcm, lies 14 meV per atom below the crystal."]}, "run_times": {"this_property": ["r²SCAN single point with electric field gradients (6 atoms, 6,144 k-points, spin-polarised): 6.7 min on 16 vCPUs (Intel Xeon).", "r²SCAN single point with electric field gradients on a coarser k-mesh as a check (6 atoms, 2,880 k-points, spin-polarised): 2.6 min on 16 vCPUs (Intel Xeon).", "r²SCAN single point (6 atoms, 1,152 k-points, spin-polarised): 1.9 min on 16 vCPUs (AMD EPYC).", "Together these used 3.0 vCPU-hours."]}}